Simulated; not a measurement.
{"material": "amorphous Ge₀.₇Hf₀.₃O₂ on monolayer MoTe₂", "family": "amorphous insulators on monolayer channels", "design": {"channel": "MoTe2", "host": "Ge", "guest": "Hf", "share": 0.3, "nitrogen": 0}, "what": "one periodic stack of amorphous Ge₀.₇Hf₀.₃O₂ and monolayer MoTe₂, with two interfaces", "formula": "Hf15Mo12Ge35H8O104Te24", "method": "A stack is periodic, with one perfect trigonal prismatic sheet of 12 formula units between the two faces of a film of the insulator. The film was melted and quenched alone by the learned potential PET-MAD, with every mass set to 25 u, and four hydrogens on each face, which extra anions balance (two H₂O in an oxide). Restraints kept it within 21 Å, the anions apart, and each hydrogen on an anion near its face. That potential, with D3's dispersion, laid the sheet on the film and set the stack's height. Then r²SCAN+rVV10 relaxed its atoms for up to about eight steps at Γ, and r²SCAN at one other k-point lined up the sheet and the film's middle by the potentials at their atoms. The insulator's edges are medians over 6 cells of the glass alone, which PET-MAD quenched and r²SCAN relaxed. They are from PBE0 with 1/ε∞ of exact exchange, in one snapshot of PET-MAD's zero-point and 300 K vibrations. The sheet is cut from the 2H crystal, as r²SCAN+rVV10 relaxes that. Its edges are the free sheet's in HSE06, each moved as spin–orbit coupling moves r²SCAN's. The code is our DFT code, but for the crystal, the spin–orbit shifts and the glass's ε∞, which are VASP's.", "check_against_measurements": {"summary": "This method failed its check, against 20 barriers for holes by photoemission on MoS₂ and WS₂ of one or more layers. A change of insulator was 1.31 eV off (root mean square), where 0.5 was allowed and predicting no change gives 1.28. The values were 1.0 eV off, and the worst, one each of TiO₂ and ZnO, 2.5 eV. Three changes of channel on silica were 0.95 eV off, against 0.57. Six conduction edges by internal photoemission were from 0.4 eV too low to 1.4 eV too high. These figures are from before hydrogen was tethered to the anions in the melt. The channel's gap, which the barrier for electrons subtracts, is unchecked, as are the density, the permittivity and the bonds.", "properties": {}}, "caveats": ["The barriers rest on the dipoles of the film's faces, which the potential and the assumed amount of hydrogen set, and the standard errors leave that out. The potential feels no long-range field, and nothing keeps a film unpolarised. So a stack's barriers are for the film's middle, between faces whose own can differ by 2 eV. An insulator that is grown on a sheet may meet it quite differently, and its screening of the sheet's gap isn't included.", "A stack has a gap if r²SCAN gives it over 0.3 eV at its one k-point. The others are averaged in, and the mean is unsound if they are the majority.", "By our own rule, a cell is partly crystallised if its cations' strongest Bragg peak is over half a perfect crystal's. Glassy ones have 0.15 to 0.4 of it, and some lie between.", "The hybrid's gaps of these glasses can miss those of real films by about 2 eV either way. Silica's is 9.9 eV against a measured 8.9 (Afanas'ev and Stesmans, 2000).", "The quick quench leaves defects in some films, such as molecules of water, or silicon with under four anions."], "this_stack": {"electron_barrier_ev": 0.203, "hole_barrier_ev": 5.008, "r2scan_gap_at_one_k_point_ev": 0.993}, "mean_of_all_stacks": {"electron_barrier_ev": 0.356, "hole_barrier_ev": 4.856, "percent_with_a_gap": 93.75}, "partly_crystallised": false, "strongest_bragg_peak_of_the_cations": 0.186, "closest_pair_across_without_hydrogen": {"atoms": "Te–O", "angstrom": 3.15}, "hydrogens_on_no_anion": 0, "oxygens_with_two_or_more_hydrogens": 0, "quench_ps": 14.7, "structure_from_learned_potential": {"lattice_angstrom": [[12.271, 0.0, 0.0], [-6.135, 10.627, 0.0], [0.0, 0.0, 26.634]], "sites_fractional": [["Mo", 0.1493, 0.6572, 0.0706], ["Te", 0.8155, 0.3242, 0.0026], ["Te", 0.8149, 0.3228, 0.1378], ["Mo", 0.3126, 0.9884, 0.0703], ["Te", 0.9823, 0.6569, 0.0034], ["Te", 0.9828, 0.6574, 0.1382], ["Mo", 0.1474, 0.156, 0.0713], ["Te", 0.8147, 0.8222, 0.0027], ["Te", 0.8145, 0.8243, 0.1383], ["Mo", 0.3155, 0.4902, 0.0709], ["Te", 0.9825, 0.1569, 0.003], ["Te", 0.9797, 0.1556, 0.1385], ["Mo", 0.4802, 0.822, 0.0688], ["Te", 0.1491, 0.4901, 0.0031], ["Te", 0.1483, 0.4895, 0.1382], ["Mo", 0.4813, 0.3233, 0.0713], ["Te", 0.1467, 0.9898, 0.0031], ["Te", 0.1475, 0.9893, 0.1385], ["Mo", 0.6487, 0.6567, 0.0705], ["Te", 0.315, 0.3227, 0.0042], ["Te", 0.314, 0.3227, 0.1388], ["Mo", 0.8153, 0.9898, 0.0698], ["Te", 0.4819, 0.6545, 0.0023], ["Te", 0.4823, 0.6581, 0.1377], ["Mo", 0.6482, 0.1579, 0.0698], ["Te", 0.3135, 0.8227, 0.0021], ["Te", 0.3163, 0.8241, 0.1377], ["Mo", 0.8153, 0.4901, 0.0707], ["Te", 0.4802, 0.1559, 0.0042], ["Te", 0.4793, 0.1547, 0.1375], ["Mo", 0.9811, 0.8236, 0.0708], ["Te", 0.6484, 0.489, 0.0031], ["Te", 0.6489, 0.4903, 0.1384], ["Mo", 0.9817, 0.3233, 0.0704], ["Te", 0.6486, 0.9907, 0.0021], ["Te", 0.6461, 0.9895, 0.1353], ["O", 0.4061, 0.0194, 0.6178], ["Ge", 0.8219, 0.4086, 0.775], ["Hf", 0.6625, 0.1268, 0.2816], ["Ge", 0.786, 0.9478, 0.3015], ["O", 0.0791, 0.2699, 0.2784], ["O", 0.126, 0.3224, 0.4668], ["O", 0.6684, 0.9532, 0.4428], ["Hf", 0.0035, 0.3577, 0.3134], ["O", 0.5418, 0.44, 0.732], ["O", 0.3461, 0.1672, 0.9029], ["Hf", 0.7266, 0.0041, 0.581], ["Ge", 0.3867, 0.6507, 0.8044], ["O", 0.9296, 0.0486, 0.4437], ["O", 0.3436, 0.5549, 0.4238], ["O", 0.0804, 0.9511, 0.4174], ["O", 0.2999, 0.348, 0.3829], ["O", 0.4601, 0.1543, 0.7234], ["Ge", 0.4962, 0.2086, 0.3721], ["Ge", 0.0053, 0.3481, 0.4311], ["O", 0.8228, 0.9815, 0.5251], ["Ge", 0.7911, 0.3815, 0.665], ["O", 0.5253, 0.3226, 0.6275], ["Ge", 0.7785, 0.7432, 0.6335], ["O", 0.4854, 0.2649, 0.8175], ["O", 0.5833, 0.7462, 0.3866], ["O", 0.3176, 0.675, 0.3531], ["Hf", 0.9963, 0.1553, 0.5103], ["O", 0.684, 0.1363, 0.5604], ["Hf", 0.4127, 0.2718, 0.7522], ["O", 0.9067, 0.2491, 0.4855], ["O", 0.6185, 0.1743, 0.3543], ["Ge", 0.9278, 0.2122, 0.6439], ["Ge", 0.0715, 0.1271, 0.2869], ["Ge", 0.4972, 0.7356, 0.5304], ["O", 0.3642, 0.0806, 0.3455], ["O", 0.9942, 0.4879, 0.4399], ["O", 0.1268, 0.4369, 0.7234], ["Ge", 0.6736, 0.4868, 0.3827], ["O", 0.8352, 0.4835, 0.7169], ["O", 0.7775, 0.6742, 0.7947], ["O", 0.3757, 0.3744, 0.4885], ["Hf", 0.0357, 0.4983, 0.5864], ["O", 0.7787, 0.4774, 0.6191], ["O", 0.9701, 0.4549, 0.801], ["Hf", 0.7074, 0.1111, 0.4018], ["O", 0.3, 0.7522, 0.6584], ["O", 0.4045, 0.6869, 0.7383], ["O", 0.6972, 0.2156, 0.456], ["O", 0.6079, 0.2168, 0.8957], ["Ge", 0.1386, 0.3004, 0.726], ["O", 0.0874, 0.1139, 0.8713], ["O", 0.9188, 0.3527, 0.648], ["O", 0.8257, 0.7999, 0.4526], ["O", 0.5462, 0.3621, 0.3514], ["Ge", 0.982, 0.9993, 0.39], ["Ge", 0.272, 0.202, 0.5748], ["Ge", 0.6071, 0.6779, 0.3332], ["O", 0.6375, 0.7436, 0.5028], ["Ge", 0.7375, 0.5691, 0.8442], ["O", 0.183, 0.5082, 0.291], ["Hf", 0.7559, 0.661, 0.5049], ["O", 0.7061, 0.9985, 0.2449], ["O", 0.7752, 0.0799, 0.6573], ["O", 0.6602, 0.5043, 0.4501], ["O", 0.6624, 0.2257, 0.657], ["Ge", 0.1128, 0.5298, 0.7695], ["O", 0.7087, 0.6219, 0.3502], ["O", 0.6743, 0.791, 0.2855], ["O", 0.0346, 0.6087, 0.641], ["Hf", 0.5412, 0.186, 0.593], ["O", 0.6166, 0.5044, 0.5452], ["Hf", 0.2976, 0.4927, 0.3463], ["O", 0.1119, 0.4037, 0.3785], ["O", 0.0875, 0.1208, 0.3523], ["O", 0.4006, 0.1972, 0.546], ["O", 0.4631, 0.567, 0.7958], ["Ge", 0.0749, 0.0925, 0.8045], ["Hf", 0.4432, 0.7625, 0.4117], ["O", 0.1367, 0.6432, 0.5429], ["Ge", 0.7664, 0.2681, 0.5145], ["O", 0.3791, 0.9007, 0.7515], ["O", 0.1418, 0.1501, 0.536], ["Ge", 0.0414, 0.8047, 0.4389], ["O", 0.2275, 0.0981, 0.6266], ["O", 0.2258, 0.818, 0.3316], ["O", 0.653, 0.7535, 0.7181], ["Ge", 0.2539, 0.2119, 0.8693], ["O", 0.6004, 0.0453, 0.7934], ["O", 0.1598, 0.8842, 0.5686], ["O", 0.886, 0.4002, 0.545], ["Hf", 0.5929, 0.1147, 0.7249], ["O", 0.925, 0.0089, 0.2648], ["O", 0.1347, 0.67, 0.7423], ["Ge", 0.4639, 0.1609, 0.8651], ["O", 0.1927, 0.1212, 0.2548], ["O", 0.3909, 0.9964, 0.8536], ["Ge", 0.7629, 0.897, 0.4657], ["Ge", 0.2441, 0.9649, 0.6226], ["O", 0.614, 0.2259, 0.2368], ["Ge", 0.1957, 0.6645, 0.31], ["O", 0.8391, 0.2773, 0.2809], ["Ge", 0.1194, 0.7664, 0.5249], ["O", 0.4797, 0.2243, 0.4358], ["O", 0.0035, 0.9405, 0.7849], ["O", 0.8463, 0.9035, 0.3571], ["O", 0.744, 0.4342, 0.8239], ["O", 0.5666, 0.9289, 0.6924], ["Ge", 0.1466, 0.7195, 0.6792], ["O", 0.1984, 0.7028, 0.2454], ["O", 0.4222, 0.7711, 0.4847], ["O", 0.8199, 0.7307, 0.5733], ["O", 0.0531, 0.2135, 0.6732], ["O", 0.1655, 0.8705, 0.6751], ["O", 0.3938, 0.5554, 0.6589], ["O", 0.4803, 0.9785, 0.2839], ["O", 0.8885, 0.253, 0.3842], ["Ge", 0.2888, 0.3959, 0.443], ["O", 0.6382, 0.3016, 0.5337], ["O", 0.4621, 0.5596, 0.3123], ["Ge", 0.454, 0.9308, 0.8128], ["O", 0.7463, 0.8722, 0.6326], ["O", 0.9655, 0.6932, 0.3932], ["O", 0.8832, 0.7794, 0.6825], ["O", 0.7493, 0.2575, 0.7506], ["O", 0.8454, 0.6352, 0.894], ["O", 0.2469, 0.1669, 0.8029], ["O", 0.0289, 0.5513, 0.3316], ["O", 0.6378, 0.5951, 0.6458], ["O", 0.3261, 0.3504, 0.5994], ["O", 0.5945, 0.5264, 0.8723], ["O", 0.9609, 0.7226, 0.4979], ["Ge", 0.4065, 0.8117, 0.7068], ["O", 0.4652, 0.9289, 0.3874], ["Ge", 0.9497, 0.5449, 0.3879], ["Ge", 0.3176, 0.4871, 0.6031], ["Hf", 0.8451, 0.8189, 0.7499], ["O", 0.9272, 0.1699, 0.5811], ["Ge", 0.7101, 0.9167, 0.6932], ["Ge", 0.3814, 0.9445, 0.3352], ["O", 0.1588, 0.4439, 0.5984], ["O", 0.2246, 0.5612, 0.8174], ["O", 0.8238, 0.9726, 0.739], ["O", 0.0498, 0.2083, 0.7779], ["Ge", 0.6331, 0.4717, 0.6082], ["O", 0.4011, 0.5856, 0.5531], ["O", 0.7908, 0.4464, 0.376], ["O", 0.7356, 0.0401, 0.336], ["O", 0.2919, 0.3326, 0.7251], ["Hf", 0.502, 0.5723, 0.7164], ["O", 0.5592, 0.8591, 0.5735], ["O", 0.442, 0.7919, 0.8381], ["O", 0.2996, 0.3701, 0.8781], ["Hf", 0.5162, 0.3382, 0.4917], ["O", 0.1826, 0.8238, 0.4649], ["H", 0.6287, 0.9196, 0.2404], ["H", 0.1918, 0.6309, 0.2278], ["H", 0.2471, 0.1104, 0.2782], ["H", 0.677, 0.3136, 0.2356], ["H", 0.2365, 0.3875, 0.8647], ["H", 0.9282, 0.6524, 0.8844], ["H", 0.5351, 0.5263, 0.8477], ["H", 0.668, 0.2902, 0.8766]]}, "structure_after_r2scan": {"lattice_angstrom": [[12.271, 0.0, 0.0], [-6.135, 10.627, 0.0], [0.0, 0.0, 26.634]], "sites_fractional": [["Mo", 0.1105, 0.567, 0.0647], ["Te", 0.7796, 0.2343, 0.9988], ["Te", 0.7788, 0.2346, 0.1328], ["Mo", 0.2776, 0.9021, 0.0648], ["Te", 0.944, 0.5673, 0.9978], ["Te", 0.9452, 0.5682, 0.1329], ["Mo", 0.1079, 0.0655, 0.0655], ["Te", 0.7776, 0.7359, 0.998], ["Te", 0.7781, 0.7346, 0.1326], ["Mo", 0.2784, 0.4038, 0.065], ["Te", 0.9434, 0.0675, 0.9976], ["Te", 0.9443, 0.0673, 0.134], ["Mo", 0.4442, 0.7328, 0.0642], ["Te", 0.1109, 0.4007, 0.9974], ["Te", 0.1123, 0.4025, 0.1332], ["Mo", 0.4446, 0.2336, 0.0648], ["Te", 0.1105, 0.9013, 0.9971], ["Te", 0.1111, 0.9008, 0.1332], ["Mo", 0.61, 0.5683, 0.0649], ["Te", 0.2748, 0.2335, 0.9993], ["Te", 0.2771, 0.2346, 0.1323], ["Mo", 0.7784, 0.9026, 0.0656], ["Te", 0.445, 0.568, 0.9965], ["Te", 0.4445, 0.5685, 0.1329], ["Mo", 0.6102, 0.0675, 0.0656], ["Te", 0.2773, 0.7347, 0.9971], ["Te", 0.2784, 0.7345, 0.1312], ["Mo", 0.7784, 0.4019, 0.0654], ["Te", 0.4456, 0.0673, 0.9978], ["Te", 0.4429, 0.0673, 0.1333], ["Mo", 0.9453, 0.7348, 0.065], ["Te", 0.6117, 0.4018, 0.9977], ["Te", 0.6105, 0.4019, 0.1321], ["Mo", 0.9467, 0.2341, 0.0658], ["Te", 0.6117, 0.902, 0.9975], ["Te", 0.6084, 0.8986, 0.1317], ["O", 0.4166, 0.04, 0.6153], ["Ge", 0.8435, 0.4326, 0.7751], ["Hf", 0.6605, 0.1449, 0.2811], ["Ge", 0.7919, 0.9765, 0.3017], ["O", 0.1268, 0.3239, 0.2946], ["O", 0.124, 0.3355, 0.4658], ["O", 0.6577, 0.962, 0.4455], ["Hf", 0.0048, 0.3841, 0.3157], ["O", 0.5505, 0.4518, 0.7299], ["O", 0.3974, 0.1976, 0.9014], ["Hf", 0.7213, 0.0232, 0.5866], ["Ge", 0.4062, 0.6678, 0.8039], ["O", 0.9177, 0.0634, 0.4494], ["O", 0.3459, 0.569, 0.4205], ["O", 0.0759, 0.9709, 0.4205], ["O", 0.2961, 0.3624, 0.379], ["O", 0.479, 0.1623, 0.7174], ["Ge", 0.5, 0.2316, 0.3729], ["Ge", 0.004, 0.3663, 0.4325], ["O", 0.8143, 0.0022, 0.5298], ["Ge", 0.8099, 0.4206, 0.6631], ["O", 0.5314, 0.3511, 0.6267], ["Ge", 0.7907, 0.7741, 0.6334], ["O", 0.5258, 0.2787, 0.8096], ["O", 0.5829, 0.7664, 0.3849], ["O", 0.3183, 0.6925, 0.3522], ["Hf", 0.9921, 0.1735, 0.5138], ["O", 0.6838, 0.1572, 0.564], ["Hf", 0.4305, 0.2782, 0.7496], ["O", 0.9166, 0.2805, 0.4927], ["O", 0.6204, 0.1967, 0.3555], ["Ge", 0.9287, 0.2342, 0.649], ["Ge", 0.0893, 0.1668, 0.3017], ["Ge", 0.4969, 0.7494, 0.5317], ["O", 0.3642, 0.1, 0.3508], ["O", 0.983, 0.5017, 0.443], ["O", 0.165, 0.4541, 0.7261], ["Ge", 0.6703, 0.5089, 0.3823], ["O", 0.8512, 0.5107, 0.7181], ["O", 0.7942, 0.6998, 0.7913], ["O", 0.3728, 0.389, 0.4851], ["Hf", 0.0447, 0.5146, 0.5843], ["O", 0.7915, 0.5199, 0.621], ["O", 0.9888, 0.4598, 0.7976], ["Hf", 0.6953, 0.1184, 0.4026], ["O", 0.3088, 0.7625, 0.6577], ["O", 0.4224, 0.7016, 0.737], ["O", 0.7007, 0.222, 0.4602], ["O", 0.6488, 0.2323, 0.8899], ["Ge", 0.1519, 0.3047, 0.728], ["O", 0.1199, 0.1271, 0.8756], ["O", 0.9349, 0.3828, 0.6511], ["O", 0.8258, 0.8236, 0.455], ["O", 0.5417, 0.3829, 0.352], ["Ge", 0.9713, 0.0153, 0.3954], ["Ge", 0.2691, 0.2116, 0.573], ["Ge", 0.6082, 0.7019, 0.3306], ["O", 0.6377, 0.7601, 0.5045], ["Ge", 0.7677, 0.6024, 0.8429], ["O", 0.1751, 0.5385, 0.2891], ["Hf", 0.7625, 0.6831, 0.5047], ["O", 0.7186, 0.0277, 0.2457], ["O", 0.7722, 0.1095, 0.6657], ["O", 0.66, 0.5283, 0.45], ["O", 0.6808, 0.2675, 0.6538], ["Ge", 0.1333, 0.5435, 0.7683], ["O", 0.7068, 0.6423, 0.3487], ["O", 0.6854, 0.8174, 0.2845], ["O", 0.0449, 0.63, 0.6361], ["Hf", 0.5465, 0.2127, 0.5932], ["O", 0.6233, 0.5293, 0.5455], ["Hf", 0.2899, 0.5038, 0.3401], ["O", 0.1121, 0.4355, 0.3811], ["O", 0.0742, 0.1557, 0.3674], ["O", 0.4039, 0.2174, 0.5455], ["O", 0.4747, 0.5765, 0.7943], ["Ge", 0.1124, 0.1155, 0.8089], ["Hf", 0.4402, 0.7736, 0.4116], ["O", 0.1394, 0.6524, 0.5373], ["Ge", 0.7691, 0.2871, 0.5173], ["O", 0.3724, 0.8917, 0.7556], ["O", 0.1366, 0.1607, 0.5358], ["Ge", 0.0453, 0.8248, 0.4379], ["O", 0.2282, 0.1058, 0.6238], ["O", 0.2255, 0.8378, 0.3433], ["O", 0.6694, 0.7749, 0.7207], ["Ge", 0.2861, 0.2311, 0.878], ["O", 0.6169, 0.0455, 0.7804], ["O", 0.1717, 0.8938, 0.5674], ["O", 0.8809, 0.4178, 0.552], ["Hf", 0.6255, 0.1415, 0.718], ["O", 0.9418, 0.0709, 0.2737], ["O", 0.1346, 0.6716, 0.738], ["Ge", 0.5046, 0.1843, 0.861], ["O", 0.2007, 0.1346, 0.277], ["O", 0.428, 0.0192, 0.8509], ["Ge", 0.7568, 0.915, 0.4707], ["Ge", 0.2541, 0.9785, 0.6209], ["O", 0.6034, 0.2369, 0.2395], ["Ge", 0.1929, 0.69, 0.3128], ["O", 0.8422, 0.2889, 0.2843], ["Ge", 0.1253, 0.7793, 0.522], ["O", 0.4932, 0.251, 0.4373], ["O", 0.0326, 0.9684, 0.7828], ["O", 0.8466, 0.9225, 0.3573], ["O", 0.7788, 0.4677, 0.8258], ["O", 0.5693, 0.9374, 0.6875], ["Ge", 0.1561, 0.7327, 0.6773], ["O", 0.1922, 0.749, 0.2527], ["O", 0.4138, 0.7723, 0.4857], ["O", 0.8261, 0.7616, 0.5724], ["O", 0.0478, 0.2246, 0.678], ["O", 0.18, 0.8858, 0.6743], ["O", 0.3981, 0.5545, 0.6626], ["O", 0.4798, 0.9951, 0.2894], ["O", 0.8864, 0.2666, 0.3881], ["Ge", 0.2852, 0.4099, 0.439], ["O", 0.6417, 0.3245, 0.5334], ["O", 0.4614, 0.5832, 0.311], ["Ge", 0.4763, 0.944, 0.8091], ["O", 0.7558, 0.9017, 0.6362], ["O", 0.956, 0.709, 0.3956], ["O", 0.8992, 0.8097, 0.6808], ["O", 0.7648, 0.281, 0.7515], ["O", 0.8905, 0.688, 0.8849], ["O", 0.2829, 0.1913, 0.8084], ["O", 0.0234, 0.5712, 0.3348], ["O", 0.648, 0.6263, 0.6457], ["O", 0.3211, 0.3578, 0.5983], ["O", 0.6221, 0.5523, 0.8703], ["O", 0.9667, 0.7426, 0.498], ["Ge", 0.4132, 0.8229, 0.7073], ["O", 0.4709, 0.9506, 0.3918], ["Ge", 0.9427, 0.5611, 0.3906], ["Ge", 0.3239, 0.4985, 0.6056], ["Hf", 0.8712, 0.8503, 0.7501], ["O", 0.9238, 0.1848, 0.5868], ["Ge", 0.7145, 0.9328, 0.6987], ["Ge", 0.382, 0.9636, 0.3404], ["O", 0.1678, 0.462, 0.5983], ["O", 0.2448, 0.5933, 0.8169], ["O", 0.8362, 0.995, 0.7414], ["O", 0.0761, 0.2255, 0.7836], ["Ge", 0.6409, 0.5003, 0.6088], ["O", 0.4172, 0.602, 0.5587], ["O", 0.7839, 0.4631, 0.3781], ["O", 0.7293, 0.0545, 0.3384], ["O", 0.2897, 0.3039, 0.7197], ["Hf", 0.5214, 0.5913, 0.7165], ["O", 0.5599, 0.876, 0.5735], ["O", 0.477, 0.812, 0.8356], ["O", 0.3254, 0.3891, 0.8802], ["Hf", 0.5187, 0.3632, 0.492], ["O", 0.1864, 0.84, 0.4621], ["H", 0.6557, 0.9532, 0.2284], ["H", 0.1884, 0.689, 0.2283], ["H", 0.2536, 0.1283, 0.3028], ["H", 0.6441, 0.3236, 0.2295], ["H", 0.2498, 0.3949, 0.8832], ["H", 0.9202, 0.6369, 0.9011], ["H", 0.561, 0.5487, 0.8457], ["H", 0.7077, 0.3162, 0.8777]]}, "definitions": "The barrier for holes is the channel's valence edge less the insulator's, and that for electrons is the insulator's conduction edge less the channel's. By our own rule, the glass's valence edge passes over one filled level for every 20 anions, which in oxides usually puts it 0.2 to 0.7 eV under the highest, and with nitrogen can put it further. Its conduction edge passes over up to as many empty levels that are spread over fewer than ten atoms.", "run_times": ["r²SCAN and HSE06 on the channel in our DFT code, 2 runs (3 to 12 atoms): 17 to 235 s each on 16 vCPUs (AMD EPYC, Intel Xeon).", "melt, quench and vibrations of the glass with PET-MAD, 6 runs (111 atoms): 2,242 to 2,909 s each on 4 vCPUs (AMD EPYC).", "r²SCAN relaxation of the glass in our DFT code, 6 runs (111 atoms): 162 to 898 s each on 16 vCPUs (AMD EPYC).", "levels of the glass in our DFT code, once with HSE06 and twice with dielectric-dependent PBE0, 6 runs (111 atoms): 508 to 974 s each on 16 vCPUs (AMD EPYC).", "melt and quench of the film with PET-MAD, 16 runs (162 atoms): 1,627 to 1,963 s each on 4 vCPUs (AMD EPYC, Intel Xeon).", "relaxation of the sheet on the film with PET-MAD and D3, 16 runs (198 atoms): 439 to 811 s each on 4 vCPUs (AMD EPYC, Intel Xeon).", "r²SCAN+rVV10 relaxation of the stack in our DFT code, 16 runs (198 atoms): 137 to 409 s each on 16 vCPUs (AMD EPYC)."]}